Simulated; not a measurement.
{"formula": "Sc6NiCu", "space_group": "I4/mmm", "property": "orbital make-up of the electronic states", "method": {"name": "r²SCAN, with Löwdin's projections of the states", "program": "our DFT code", "known_error": "In our tests on 61 crystals, our DFT code and VASP agreed within 0.05 eV on a centre and 1 point on a share nine times in ten, but another choice of orbitals often changes a share by 10 to 60% of itself, and typically moves a centre by 0.1 eV, or by 0.3 for an early metal's d and 0.7 for a metal's p."}, "notes": ["Our DFT code projects the states on free atoms' orbitals, made orthogonal by Löwdin's method, and our own script averages over energy, so counts and shares are approximate.", "A shell's centre is the mean energy of the middle 80% of its filled states, over all its element's atoms, and its marks are the means around their 10% and 90% points. Its count includes its share of the bonds, so a formally empty shell has one too.", "Energies are from the Fermi level, and states are counted down to −12 eV, or −17 for Sc 3d. A shell may have gaps between its marks, so its centre is a mean and needn't be a level. Weight in a distant band can pull a mark far out, and the centre too.", "Densities of states are of both spins, and are converged to about 5%, except beside narrow peaks and in dips. Those at the Fermi level are averaged over about 0.1 eV, so beside a steep edge they take in its tail.", "The rest of the states lies in shells that aren't named, such as most elements' outer s, or in no orbital, as between the atoms. Most metals' empty p shells aren't projected on, so their neighbours' counts and shares take in part of that weight.", "The d shell of Sc is wide enough to take in part of the neighbours' states, so its weight in the filled states and at the Fermi level can be too high.", "The remaining notes are on the crystal's structure and ground state.", "r²SCAN can give a metal moments that are too large, or that the real one lacks, and can choose the wrong order."], "caution": "The crystal's structure or ground state is in some doubt; see the notes after the results.", "values": {"filled_shells": {"Sc 3d": {"electrons_per_atom": 1.9, "centre_eV": -1.25, "lower_mark_eV": -3.2, "upper_mark_eV": -0.2}, "Ni 3d": {"electrons_per_atom": 8.9, "centre_eV": -2.1, "lower_mark_eV": -2.6, "upper_mark_eV": -1.3}, "Cu 3d": {"electrons_per_atom": 9.7, "centre_eV": -3.54, "lower_mark_eV": -3.8, "upper_mark_eV": -2.9}}, "states_at_the_fermi_level_per_eV_per_atom": 0.79, "mean_states_per_eV_per_atom_in_ranges_from_the_fermi_level": {"−1.5 to 0 eV": 0.91, "−0.3 to 0 eV": 0.83, "0 to 0.3 eV": 0.89, "0 to 1.5 eV": 1.25}, "shares_at_the_fermi_level_percent": {"Sc 3d": 66, "Ni 3d": 7, "Cu 3d": 2, "the rest": 26}, "states_at_the_fermi_level_per_eV_per_atom_of_its_element": {"Sc 3d": 0.69, "Ni 3d": 0.42, "Cu 3d": 0.12}}, "structure": {"cell": {"a": 4.565, "c": 15.983}, "sites": [["Sc", "4e", 0, 0, 0.2498], ["Sc", "8g", 0, 0.5, 0.0971], ["Ni", "2a", 0, 0, 0], ["Cu", "2b", 0, 0, 0.5]], "relaxed_in": "r²SCAN", "starting_structure": "a calculated one from the Alexandria database"}, "ground_state": {"method": "r²SCAN", "program": "our DFT code", "energy_above_hull_meV_per_atom": 68, "magnetic_order": "antiferromagnetic", "kind_of_order_is_decided_in_this_method": false}, "notes_on_the_results": {"notes": ["Within 1.5 eV of the Fermi level the density of states, per eV and atom and averaged over about 0.1 eV, is highest (1.78) at +0.95 eV. Within 1.5 eV of the Fermi level it is lowest (0.68) at −1.45 eV.", "The remaining notes are on the crystal's structure and ground state.", "The magnetic order is undecided, since the lowest states are too close to rank with confidence."]}, "run_times": {"this_property": ["Our DFT code, r²SCAN single point with density of states (16 atoms, 192 k-points, 1,125-point k-mesh for the density of states, spin-polarised): 70 s on 16 vCPUs (AMD EPYC)."]}}